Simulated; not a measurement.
{"formula": "Ba3TeO4Br2", "space_group": "Amm2", "property": "Bader charges", "method": {"name": "r²SCAN+rVV10, with Bader's analysis of the density", "program": "our DFT code", "known_error": "In our tests on over 100 crystals, our DFT code's and VASP's mean charges of an element differed by 0.01 e in the median, and by about 0.3 e at most, in perchlorates, where our DFT code's match a calculation with all the electrons."}, "notes": ["Sites are numbered by element in the order of the structure's list, and are given only where an element's atoms differ by 0.05 e or more.", "A Bader charge is not an oxidation state: in a salt it's usually smaller, and in an alloy it also counts how the atoms share the space.", "Our own script averages the atoms' charges, and gives any maximum of the density on a bond between two like atoms of a non-metal or metalloid to those atoms.", "The values leave out spin–orbit coupling.", "The remaining notes are on the crystal's structure and ground state.", "The gap in r²SCAN+rVV10 is typically 20 to 30% too narrow, by our tests."], "structure": {"cell": {"a": 5.886, "b": 5.886, "c": 13.584}, "sites": [["Ba", "2a", 0, 0, 0], ["Ba", "2a", 0, 0, 0.2971], ["Ba", "2b", 0.5, 0, 0.5069], ["Te", "2b", 0.5, 0, 0.8383], ["Br", "2a", 0, 0, 0.6344], ["Br", "2b", 0.5, 0, 0.1437], ["O", "8f", 0.2774, 0.2233, 0.8913]], "relaxed_in": "r²SCAN+rVV10", "starting_structure": "a calculated one, made by putting other elements into a structure from the Materials Project or the Crystallography Open Database and relaxing it with the learned potential PET-OMat"}, "values": {"mean_charges_e": {"Ba": 1.56, "Te": 2.24, "Br": -0.81, "O": -1.33}, "charges_of_unlike_sites_e": {"Ba1": 1.53, "Ba2": 1.6, "Ba3": 1.55}, "mean_basin_volumes_Å3": {"Ba": 25.4, "Te": 20.8, "Br": 38.5, "O": 15.3}}, "ground_state": {"method": "r²SCAN+rVV10", "program": "our DFT code", "energy_above_hull_meV_per_atom": 19, "magnetic_order": "none"}, "run_times": {"this_property": ["Our DFT code, r²SCAN+rVV10 single point with Bader charges (10 atoms, 200 k-points): 32 s on 4 vCPUs (Intel Xeon)."]}}